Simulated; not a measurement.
{"formula": "Rb3NiF7", "space_group": "P4/mbm", "property": "refractive index and optical absorption", "method": {"name": "r²SCAN+U by independent particles, moved to HSE06's gap, without excitons, local fields, phonons or spin–orbit coupling", "program": "dft"}, "notes": ["The onsets share the error of HSE06's gap. In our tests on eight compounds of Cr, Fe, Co or Ni without moments, HSE06's gap was always wider than the measured one, by 0.5 to 2.3 eV, about as much as it lay above plain r²SCAN's.", "The remaining notes are on the crystal's structure and ground state.", "In a compound of low-spin Fe, Co or Ni without moments, the gap in r²SCAN+U can be too wide as well as too narrow."], "caution": "Some of these results are doubtful; see the notes after them.", "structure": {"cell": {"a": 7.924, "c": 5.847}, "sites": [["Rb", "2a", 0, 0, 0], ["Rb", "4h", 0.189, 0.689, 0.5], ["Ni", "2d", 0, 0.5, 0], ["F", "2b", 0, 0, 0.5], ["F", "4g", 0.1585, 0.6585, 0], ["F", "8k", 0.3888, 0.8888, 0.2167]], "relaxed_in": "r²SCAN+U (U = 2.4 eV on Ni)", "starting_structure": "a measured one from the Crystallography Open Database"}, "values": {"refractive_index_at_long_wavelengths": 1.59, "electronic_permittivity": 2.53, "refractive_index_at_589_nm": 1.62, "birefringence_at_long_wavelengths": 0.002, "birefringence_at_589_nm": 0.004, "abbe_number": 21, "onset_of_direct_absorption_at_1_per_μm_eV": 2.91, "onset_above_band_gap_eV": 0.05, "onset_of_direct_absorption_at_10_per_μm_eV": 4.76, "direct_absorption_at_589_nm_per_μm": 0, "efficiency_of_an_ideal_solar_cell_0.5_μm_thick_by_direct_absorption_percent": 2.8}, "ground_state": {"method": "r²SCAN+U", "program": "dft", "energy_above_hull_meV_per_atom": 4, "magnetic_order": "none"}, "notes_on_the_results": {"notes": ["The shift to HSE06's gap, of 1.51 eV, is probably set by d or f levels. It would then be false for the other transitions, and this spectrum far from the real one.", "Every transition is moved up by 1.51 eV, which makes the least direct gap 2.87 eV, as in HSE06. That is also its band gap, to within 0.02 eV.", "The transition across r²SCAN+U's least direct gap, at Z, is forbidden or nearly so: its Kane energy 2|p|²/m is under 0.01 eV. No transition at that point up to 3.0 eV higher has a mean Kane energy of 1 eV.", "Some polarisation reaches 1 per μm at 2.89 eV, and at 3.00 eV all of them do, a spread of 0.10 eV. By axis, it is first reached at 2.89 eV across c and 3.00 eV along c.", "Up to 10 eV, the mean ε₂, smoothed by 0.1 eV, has peaks of 3.8 at 5.2 eV and 11 at 7.0 eV.", "Sunlight (AM1.5G) offers 2.7 mA/cm² above the band gap of 2.86 eV, of which a film 500 nm thick on a mirror, with no reflection at its front, absorbs 1.2. With only the radiative loss of a perfect absorber with that gap, a film's efficiency would be 2.8%. That is as uncertain as the absorption near the edge.", "The shift exceeds the gap that it corrects, so the strength of the absorption near the edge is uncertain.", "If this gap lies between the filled and the empty d levels of Ni, HSE06 may overstate it, since in pyrite it sets such levels over 1 eV farther apart than GW does (Zhang and Jiang, 2021, Front. Chem. 9, 747972). The onsets would then be too high, and the index too low."], "on_the_method": {"known_error": "In our test on pyrite, in which so large a shift was set by d levels, this method put the edge of absorption over 1 eV too high."}}, "run_times": {"this_property": ["HSE06 single point with band energies (22 atoms, 54 k-points, bands at 6 k-points): 55 s on 16 vCPUs (Intel Xeon).", "r²SCAN+U single point with independent-particle optics (22 atoms, 175 k-points, 179 bands, k·p interpolation between the k-points): 2.3 min on 4 vCPUs (Intel Xeon).", "r²SCAN+U single point with independent-particle optics (22 atoms, 175 k-points, 1 k-point for the optics, 40 empty bands): 72 s on 4 vCPUs (Intel Xeon).", "Together these used 29 vCPU-minutes."]}}